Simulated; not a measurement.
{"formula": "Ti2Ta4Ge3C3", "space_group": "C2/c", "property": "Bader charges", "method": {"name": "r²SCAN, with Bader's analysis of the density", "program": "our DFT code", "known_error": "In our tests on over 100 crystals, our DFT code's and VASP's mean charges of an element differed by 0.01 e in the median, and by about 0.3 e at most, in perchlorates, where our DFT code's match a calculation with all the electrons."}, "notes": ["A Bader charge is not an oxidation state: in a salt it's usually smaller, and in an alloy it also counts how the atoms share the space.", "Our own script averages the atoms' charges, and gives any maximum of the density on a bond between two like atoms of a non-metal or metalloid to those atoms.", "Electrons between the atoms, as in an electride, count as an atom's unless the density has a maximum there.", "The values leave out spin–orbit coupling."], "structure": {"cell": {"a": 9.498, "b": 5.507, "c": 13.073, "beta": 104}, "sites": [["Ti", "8f", 0.0519, 0.0821, 0.909], ["Ta", "8f", 0.1142, 0.4143, 0.0929], ["Ta", "8f", 0.2204, 0.4177, 0.407], ["Ge", "4e", 0, 0.5954, 0.25], ["Ge", "8f", 0.161, 0.0784, 0.2503], ["C", "4c", 0.25, 0.25, 0], ["C", "8f", 0.0824, 0.2473, 0.5]], "relaxed_in": "r²SCAN", "starting_structure": "a calculated one from the Open Quantum Materials Database"}, "values": {"mean_charges_e": {"Ti": 1.51, "Ta": 1.49, "Ge": -0.98, "C": -2.01}, "mean_basin_volumes_Å3": {"Ti": 9.1, "Ta": 13.1, "Ge": 19.9, "C": 11.8}}, "ground_state": {"method": "r²SCAN", "program": "our DFT code", "energy_above_hull_meV_per_atom": 0, "magnetic_order": "none"}, "run_times": {"this_property": ["Our DFT code, r²SCAN single point with Bader charges (24 atoms, 288 k-points): 34 s on 16 vCPUs (Intel Xeon)."]}}